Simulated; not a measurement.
{"formula": "PbIn6Cl8", "space_group": "R-3", "property": "Bader charges", "method": {"name": "r²SCAN+rVV10, with Bader's analysis of the density", "program": "our DFT code", "known_error": "In our tests on over 100 crystals, our DFT code's and VASP's mean charges of an element differed by 0.01 e in the median, and by about 0.3 e at most, in perchlorates, where our DFT code's match a calculation with all the electrons."}, "notes": ["A Bader charge is not an oxidation state: in a salt it's usually smaller, and in an alloy it also counts how the atoms share the space.", "Our own script averages the atoms' charges, and gives any maximum of the density on a bond between two like atoms of a non-metal or metalloid to those atoms.", "The values leave out spin–orbit coupling.", "The remaining notes are on the crystal's structure and ground state.", "Without spin–orbit coupling, the gap in r²SCAN+rVV10 of a halide of Tl or Pb is typically about 10% too narrow.", "With spin–orbit coupling a gap in r²SCAN+rVV10 is usually too narrow, so it needn't be nearer the real one than the gap without."], "values": {"mean_charges_e": {"Pb": 1.3, "In": 0.76, "Cl": -0.73}, "mean_basin_volumes_Å3": {"Pb": 22.8, "In": 32.2, "Cl": 31.2}}, "structure": {"cell": {"a": 9.623, "c": 17.823}, "sites": [["Pb", "3a", 0, 0, 0], ["In", "18f", 0.0543, 0.3099, 0.248], ["Cl", "6c", 0, 0, 0.2747], ["Cl", "18f", 0.0263, 0.7688, 0.91]], "relaxed_in": "r²SCAN+rVV10", "starting_structure": "a calculated one from the Alexandria database"}, "ground_state": {"method": "r²SCAN+rVV10", "program": "our DFT code", "energy_above_hull_meV_per_atom": 58, "magnetic_order": "none"}, "notes_on_the_results": {"notes": ["The basins leave out 2% of the cell, where the density is under 0.001 electrons per bohr³."]}, "run_times": {"this_property": ["Our DFT code, r²SCAN+rVV10 single point with Bader charges (15 atoms, 80 k-points): 15 s on 16 vCPUs (Intel Xeon)."]}}